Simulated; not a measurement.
{"formula": "Sr5Zr3F22", "space_group": "P2_12_12", "property": "band gap", "method": {"name": "HSE06, without phonons or spin–orbit coupling, but for the values that name the coupling", "program": "dft"}, "notes": ["Coordinates of k are in the reciprocal axes of the conventional cell."], "structure": {"cell": {"a": 7.643, "b": 10.334, "c": 10.256}, "sites": [["Sr", "2a", 0, 0, 0.0216], ["Sr", "2a", 0, 0, 0.461], ["Sr", "2b", 0, 0.5, 0.9371], ["Sr", "4c", 0.2358, 0.7058, 0.2529], ["Zr", "2b", 0, 0.5, 0.5386], ["Zr", "4c", 0.2463, 0.788, 0.7751], ["F", "4c", 0.0112, 0.7987, 0.8759], ["F", "4c", 0.0281, 0.3425, 0.1237], ["F", "4c", 0.0639, 0.158, 0.2923], ["F", "4c", 0.0672, 0.8471, 0.635], ["F", "4c", 0.088, 0.3895, 0.3702], ["F", "4c", 0.0906, 0.6104, 0.7073], ["F", "4c", 0.2121, 0.3916, 0.6005], ["F", "4c", 0.2139, 0.6069, 0.4735], ["F", "4c", 0.2163, 0.9832, 0.8313], ["F", "4c", 0.2369, 0.8873, 0.1143], ["F", "4c", 0.2409, 0.1541, 0.0737]], "relaxed_in": "r²SCAN", "starting_structure": "a measured one from the Crystallography Open Database"}, "values": {"band_gap_eV": 7.83, "gap_type": "direct", "valence_top_at": "zone-boundary point k = (0, 0, 0.5)", "conduction_bottom_at": "zone-boundary point k = (0, 0, 0.5)", "least_direct_gap_eV": 7.83, "band_gap_with_spin_orbit_eV": 7.83}, "ground_state": {"method": "r²SCAN", "program": "dft", "energy_above_hull_meV_per_atom": 0, "band_gap_eV": 6.26, "magnetic_order": "none"}, "notes_on_the_results": {"notes": ["Spin–orbit coupling doesn't change the gap in r²SCAN on this structure, and so is taken not to change HSE06's."], "on_the_method": {"known_error": "In our tests on 19 halides to which it gave over 6 eV, HSE06 was 2 eV narrower than the measured gap on average."}}, "run_times": {"this_property": ["HSE06 single point with band energies (60 atoms, 8 k-points, bands at 4 k-points): 64 s on 32 vCPUs (AMD EPYC).", "r²SCAN+SOC single point with band energies (60 atoms, 3×3×3 k-mesh, with a search for the band edges over many further k-points): 8.4 min on 16 vCPUs (AMD EPYC).", "Together these used 2.8 vCPU-hours.", "Of these, the runs added for a study of the band edges with spin–orbit coupling (methods run: r²SCAN+SOC) used 2.2 vCPU-hours.", "A calculation may also rest on runs that weren't added for it."]}}